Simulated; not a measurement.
{"material": "amorphous SiO₂/largely crystalline HfO₂ with an oxide layer of 75% Ca and 25% V", "family": "dipole layers between amorphous silica and largely crystalline hafnia", "design": {"dopant": "Ca", "codopant": "V", "share": 25}, "added_cations_1e14_per_cm2": {"Ca": 5.44, "V": 1.81}, "method": "Learned potentials made this structure. NEP89 quenched the two films, and PET-MAD relaxed them, and then, with every mass set to 25 u, melted the middle of the stack at 5000 K, held it at 3200 K for 4.5 ps, cooled it to 1400 K in 9 ps and then to 100 K, and relaxed it. r²SCAN at 500 eV (PAW, Γ point, dipole correction) then relaxed it for up to 12 steps, towards 0.12 eV/Å. Atoms tagged 0 stayed where the potentials put them, and those tagged 2 moved as one body. The undoped stacks' and crystalline oxides' values were calculated beforehand in the DFT code, with the same PAW files. A threshold shift is the vacuum step of a blank, which is the same stack with a layer of HfO₂, less this stack's.", "check_against_measurements": "This method missed its check: for six elements, differences between mean shifts were 0.32 V off, where 0.25 was allowed and predicting no change gives 0.44. That supports a large change's direction, and not its size. The other quantities are unchecked. No measured shift was compared for Ca. No measured shift was compared for V.", "limits": "There is no silicon channel, gate metal or fixed charge, and the layer was put at the interface by hand. The potentials have no explicit long-range electrostatics. PET-MAD's energies favour large dipoles more than r²SCAN's do, so it probably exaggerates differences between layers. The slab's free faces can set its gap. The melt's height is fixed by an assumed volume for each oxide, which the added thickness mostly repeats.", "note": "This is one small glass. Its step scatters from glass to glass by 0.6 to 1.2 V, depending on the layer, so only the mean of many is a prediction. A state's shares are as the DFT code divides it among the atoms, and another division would give other shares.", "zero_of_the_shifts": "The blank only adds HfO₂ to HfO₂, which should shift nothing, yet its vacuum step lies 0.26 ± 0.05 V from that of the stack with no layer, for an unknown cause. So the zero of these shifts is unsure by about that much, and those from the blank were mostly more negative than the measured ones.", "threshold_shift_of_all_cells_V": {"mean": -0.585, "standard_error": 0.078, "cells": 127, "mean_from_the_stack_with_no_layer": -0.326}, "r2SCAN": {"vacuum_step_hafnia_less_silica_eV": -0.708, "slab_gap_eV": 3.148, "highest_filled_state_shares": {"O": 0.95, "Si": 0.0, "Hf": 0.04, "Ca": 0.01, "V": 0.0}, "lowest_empty_state_shares": {"O": 0.27, "Si": 0.0, "Hf": 0.02, "Ca": 0.01, "V": 0.71}, "threshold_shift_V": -0.675, "largest_force_left_eV_per_angstrom": 0.092, "dopants": {"Ca": {"effective_coordination_number": 5.04, "oxygen_bond_angstrom": 2.329, "share_of_its_oxygens_on_Si": 0.19, "share_of_its_oxygens_on_Hf": 0.77}, "V": {"effective_coordination_number": 3.69, "oxygen_bond_angstrom": 1.709, "share_of_its_oxygens_on_Si": 0.12, "share_of_its_oxygens_on_Hf": 0.5}}, "Si_O_Si_bridges": 43, "oxygens_on_one_Si": 10, "O_O_bonds": 0}, "structure_from_the_learned_potentials": {"cell_angstrom": [10.5, 10.5, 29.0], "elements": "O O O O O O O O Si O Si O O O Si O Si O O Si O Si O O Si Si Si O O O Si O O O Si O Si O O O Si O O O O O O O O Si Si Si Si O Si O O O O Si O O Si O Si O Si O O O Si Si Hf O O Hf Hf O O O O Hf O O O O O Hf O Hf O O O O Hf O O Hf O Hf O Hf O O O O O O Hf O O O O Hf Hf Hf O Hf O O Hf O O O Hf O Hf O O O Hf Hf O O Hf O Hf O O O Hf O Hf O O O Ca Ca O Ca O O O Ca O O Ca V O O V Ca O", "tags": "0010101011011011001010000001111001010101011010001010001011110011101010112121222212122121111211212112121222112222121121221121221221221121111212111111111111111111111", "positions_angstrom": [[5.346, 7.885, 5.535], [6.791, 5.822, 5.936], [10.133, 9.604, 18.521], [0.037, 2.566, 6.751], [5.853, 4.846, 12.282], [3.437, 4.273, 8.17], [8.558, 5.157, 12.252], [1.665, 0.792, 5.783], [3.745, 9.098, 11.472], [6.38, 0.673, 10.25], [1.586, 2.216, 6.545], [7.257, 4.969, 9.942], [0.722, 8.445, 14.659], [2.336, 8.826, 7.282], [7.346, 10.164, 9.382], [1.719, 3.391, 9.974], [7.77, 0.373, 6.384], [4.191, 5.452, 5.912], [7.512, 2.874, 11.476], [1.474, 7.513, 7.758], [5.223, 1.773, 12.272], [8.383, 5.905, 6.205], [7.542, 0.557, 7.98], [5.347, 9.317, 7.732], [9.937, 8.491, 5.995], [5.214, 8.133, 8.846], [2.143, 9.734, 5.921], [0.467, 4.106, 12.172], [4.879, 9.072, 12.584], [4.186, 8.394, 10.031], [9.85, 9.337, 14.536], [5.153, 6.782, 7.931], [8.458, 3.424, 8.071], [2.506, 5.507, 11.313], [2.932, 2.97, 8.985], [3.279, 0.188, 11.312], [5.375, 6.476, 6.334], [7.585, 0.52, 12.578], [8.534, 5.994, 7.831], [2.414, 8.182, 11.75], [9.028, 3.075, 6.573], [9.875, 9.957, 12.953], [9.82, 4.874, 9.908], [8.937, 9.77, 6.085], [0.227, 6.687, 11.558], [9.098, 7.178, 5.459], [3.725, 9.862, 5.48], [1.899, 6.135, 6.978], [8.733, 10.124, 10.322], [8.52, 4.809, 8.941], [8.608, 9.818, 11.933], [2.922, 4.879, 6.739], [5.168, 9.394, 6.103], [10.449, 7.977, 7.45], [6.257, 9.947, 16.875], [0.84, 8.941, 5.216], [6.744, 8.624, 9.424], [2.908, 2.866, 12.204], [7.741, 8.505, 12.181], [1.95, 3.979, 11.462], [6.382, 10.398, 5.67], [2.355, 1.893, 7.932], [1.743, 6.94, 10.962], [4.064, 2.306, 9.926], [6.701, 1.487, 11.608], [8.192, 1.866, 5.876], [3.826, 1.706, 11.42], [2.261, 3.598, 5.948], [1.658, 7.221, 9.356], [8.988, 4.465, 5.721], [9.982, 5.253, 11.47], [7.144, 4.5, 11.507], [3.854, 2.39, 23.358], [1.772, 3.088, 17.237], [2.565, 4.143, 23.728], [7.463, 3.672, 16.51], [1.188, 4.142, 22.259], [0.066, 9.393, 21.962], [7.846, 5.886, 21.768], [7.841, 9.387, 21.767], [3.771, 2.853, 19.148], [3.851, 9.39, 23.359], [2.658, 10.316, 15.418], [5.319, 5.891, 21.961], [5.005, 7.64, 23.78], [6.702, 3.737, 20.002], [2.592, 9.391, 21.776], [5.635, 2.245, 18.955], [6.204, 7.207, 14.535], [0.018, 4.069, 17.176], [7.291, 3.497, 14.614], [7.81, 7.639, 23.72], [6.013, 0.575, 20.169], [4.392, 5.132, 15.355], [1.188, 7.643, 22.26], [1.129, 7.588, 20.101], [2.56, 0.641, 23.73], [5.216, 9.384, 19.315], [6.387, 10.215, 15.326], [3.856, 5.89, 23.356], [7.688, 2.088, 18.184], [6.44, 4.142, 22.254], [1.391, 0.612, 20.222], [10.251, 7.643, 23.784], [5.007, 4.141, 23.781], [2.562, 7.643, 23.732], [7.101, 5.66, 16.681], [4.691, 5.974, 18.106], [9.099, 9.39, 23.351], [2.596, 5.894, 21.775], [0.069, 2.393, 21.962], [5.315, 9.393, 21.964], [9.782, 4.797, 15.516], [9.101, 2.392, 23.352], [6.529, 8.901, 13.752], [9.306, 0.768, 17.489], [5.002, 0.642, 23.783], [1.848, 2.323, 19.304], [7.809, 0.643, 23.716], [10.249, 0.642, 23.78], [1.587, 9.492, 19.012], [7.673, 9.913, 17.786], [7.812, 4.144, 23.729], [6.531, 8.06, 20.017], [6.432, 0.642, 22.251], [7.843, 2.4, 21.768], [8.457, 9.218, 19.684], [0.072, 5.894, 21.967], [10.254, 4.14, 23.782], [3.457, 8.693, 19.386], [1.186, 0.642, 22.258], [9.101, 5.89, 23.354], [5.284, 0.417, 17.782], [9.086, 4.541, 18.717], [6.435, 7.642, 22.25], [0.961, 5.702, 17.99], [5.2, 6.627, 16.222], [8.815, 0.687, 19.976], [9.782, 10.487, 15.686], [2.594, 2.388, 21.776], [10.426, 5.974, 19.628], [5.316, 2.393, 21.963], [8.658, 2.666, 19.838], [1.089, 4.16, 20.157], [1.112, 2.003, 14.922], [9.241, 2.508, 16.354], [3.714, 4.101, 17.116], [9.545, 2.864, 14.15], [8.535, 8.425, 14.66], [8.235, 6.175, 14.584], [10.326, 2.272, 18.633], [2.04, 0.705, 17.822], [3.657, 2.27, 15.535], [3.077, 6.421, 19.513], [8.95, 7.28, 19.46], [5.621, 8.519, 17.366], [5.06, 3.61, 13.963], [2.198, 8.688, 15.642], [3.535, 7.73, 15.375], [1.803, 8.457, 17.249], [2.261, 1.533, 16.003], [6.977, 5.942, 19.032], [5.692, 3.14, 17.162]]}, "structure_after_r2SCAN": {"cell_angstrom": [10.5, 10.5, 29.0], "elements": "O O O O O O O O Si O Si O O O Si O Si O O Si O Si O O Si Si Si O O O Si O O O Si O Si O O O Si O O O O O O O O Si Si Si Si O Si O O O O Si O O Si O Si O Si O O O Si Si Hf O O Hf Hf O O O O Hf O O O O O Hf O Hf O O O O Hf O O Hf O Hf O Hf O O O O O O Hf O O O O Hf Hf Hf O Hf O O Hf O O O Hf O Hf O O O Hf Hf O O Hf O Hf O O O Hf O Hf O O O Ca Ca O Ca O O O Ca O O Ca V O O V Ca O", "tags": "0010101011011011001010000001111001010101011010001010001011110011101010112121222212122121111211212112121222112222121121221121221221221121111212111111111111111111111", "positions_angstrom": [[5.346, 7.885, 5.535], [6.791, 5.822, 5.936], [9.768, 9.31, 18.36], [0.037, 2.566, 6.751], [5.737, 4.75, 12.173], [3.437, 4.273, 8.17], [8.474, 5.084, 12.224], [1.665, 0.792, 5.783], [3.634, 9.088, 11.393], [6.331, 0.627, 10.22], [1.586, 2.216, 6.545], [7.229, 4.914, 9.907], [0.48, 8.133, 14.509], [2.336, 8.826, 7.282], [7.321, 10.143, 9.358], [1.699, 3.367, 9.956], [7.77, 0.373, 6.384], [4.191, 5.452, 5.912], [7.461, 2.807, 11.462], [1.474, 7.513, 7.758], [5.15, 1.679, 12.235], [8.383, 5.905, 6.205], [7.542, 0.557, 7.98], [5.347, 9.317, 7.732], [9.937, 8.491, 5.995], [5.214, 8.133, 8.846], [2.143, 9.734, 5.921], [0.403, 4.062, 12.146], [4.768, 9.054, 12.492], [4.124, 8.406, 9.967], [9.677, 9.125, 14.446], [5.153, 6.782, 7.931], [8.458, 3.424, 8.071], [2.433, 5.485, 11.305], [2.932, 2.97, 8.985], [3.16, 0.173, 11.234], [5.375, 6.476, 6.334], [7.542, 0.472, 12.55], [8.534, 5.994, 7.831], [2.322, 8.171, 11.702], [9.028, 3.075, 6.573], [9.766, 9.807, 12.907], [9.806, 4.872, 9.908], [8.937, 9.77, 6.085], [0.15, 6.66, 11.568], [9.098, 7.178, 5.459], [3.725, 9.862, 5.48], [1.899, 6.135, 6.978], [8.699, 10.103, 10.294], [8.52, 4.809, 8.941], [8.511, 9.736, 11.882], [2.922, 4.879, 6.739], [5.168, 9.394, 6.103], [10.449, 7.977, 7.45], [5.921, 9.755, 16.695], [0.84, 8.941, 5.216], [6.738, 8.595, 9.407], [2.861, 2.836, 12.173], [7.602, 8.443, 12.054], [1.886, 3.955, 11.448], [6.382, 10.398, 5.67], [2.355, 1.893, 7.932], [1.659, 6.907, 10.954], [4.06, 2.298, 9.914], [6.635, 1.426, 11.589], [8.192, 1.866, 5.876], [3.758, 1.663, 11.379], [2.261, 3.598, 5.948], [1.603, 7.191, 9.349], [8.988, 4.465, 5.721], [9.918, 5.219, 11.484], [7.071, 4.431, 11.461], [3.402, 2.131, 23.146], [1.415, 2.84, 17.042], [2.113, 3.884, 23.516], [7.123, 3.433, 16.363], [0.737, 3.883, 22.046], [-0.386, 9.134, 21.749], [7.394, 5.627, 21.555], [7.389, 9.128, 21.555], [3.385, 2.655, 18.947], [3.399, 9.131, 23.146], [2.32, 10.117, 15.232], [4.868, 5.632, 21.748], [4.553, 7.382, 23.567], [6.296, 3.5, 19.81], [2.141, 9.132, 21.563], [5.241, 2.022, 18.748], [5.99, 7.034, 14.392], [-0.334, 3.804, 16.991], [6.975, 3.27, 14.469], [7.359, 7.38, 23.507], [5.591, 0.337, 19.961], [4.011, 4.981, 15.163], [0.736, 7.384, 22.048], [0.734, 7.333, 19.888], [2.108, 0.382, 23.518], [4.832, 9.145, 19.092], [6.148, 10.069, 15.164], [3.404, 5.631, 23.144], [7.312, 1.856, 18.012], [5.988, 3.883, 22.041], [0.996, 0.356, 20.018], [9.799, 7.384, 23.571], [4.555, 3.882, 23.568], [2.111, 7.384, 23.519], [6.776, 5.437, 16.505], [4.337, 5.784, 17.897], [8.647, 9.131, 23.139], [2.144, 5.635, 21.562], [-0.383, 2.134, 21.75], [4.863, 9.134, 21.751], [9.486, 4.522, 15.325], [8.649, 2.133, 23.139], [6.381, 8.729, 13.648], [8.984, 0.514, 17.364], [4.55, 0.383, 23.57], [1.475, 2.066, 19.126], [7.357, 0.384, 23.504], [9.798, 0.383, 23.568], [1.22, 9.238, 18.817], [7.321, 9.68, 17.613], [7.36, 3.885, 23.516], [6.125, 7.816, 19.796], [5.98, 0.384, 22.038], [7.391, 2.141, 21.556], [8.072, 8.95, 19.508], [-0.38, 5.635, 21.755], [9.802, 3.881, 23.57], [3.088, 8.453, 19.226], [0.734, 0.383, 22.046], [8.649, 5.631, 23.142], [4.925, 0.218, 17.568], [8.691, 4.289, 18.499], [5.983, 7.383, 22.038], [0.602, 5.446, 17.797], [4.896, 6.431, 16.026], [8.443, 0.436, 19.756], [9.646, 10.232, 15.62], [2.142, 2.13, 21.564], [10.047, 5.721, 19.414], [4.865, 2.134, 21.75], [8.271, 2.42, 19.661], [0.64, 3.888, 19.953], [0.787, 1.811, 14.694], [8.879, 2.24, 16.181], [3.33, 3.921, 16.91], [9.191, 2.585, 13.981], [8.326, 8.263, 14.546], [8.026, 6.011, 14.55], [9.959, 2.035, 18.457], [1.662, 0.466, 17.635], [3.307, 2.08, 15.354], [2.719, 6.19, 19.328], [8.554, 7.016, 19.274], [5.261, 8.326, 17.139], [4.8, 3.513, 13.804], [1.949, 8.474, 15.461], [3.306, 7.576, 15.13], [1.551, 8.206, 17.067], [1.91, 1.337, 15.802], [6.6, 5.691, 18.86], [5.325, 2.973, 16.985]]}, "run_times": ["melt and quench of 2 cells with the learned potential PET-MAD, 64 runs (163 atoms): 2,409 to 5,309 s each on 4 vCPUs (AMD EPYC, Intel Xeon).", "r²SCAN relaxation, 127 runs (163 atoms): 123 to 1,104 s each on 16 vCPUs (AMD EPYC, Intel Xeon).", "HSE06 single point, 4 runs (163 atoms): 705 to 958 s each on 16 vCPUs (AMD EPYC, Intel Xeon)."]}